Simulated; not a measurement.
{"formula": "UOsGa5", "space_group": "P4/mmm", "property": "Bader charges", "method": {"name": "r²SCAN, with Bader's analysis of the density", "program": "our DFT code", "known_error": "In our tests on over 100 crystals, our DFT code's and VASP's mean charges of an element differed by 0.01 e in the median, and by about 0.3 e at most, in perchlorates, where our DFT code's match a calculation with all the electrons."}, "notes": ["Sites are numbered by element in the order of the structure's list, and are given only where an element's atoms differ by 0.05 e or more.", "A Bader charge is not an oxidation state: in a salt it's usually smaller, and in an alloy it also counts how the atoms share the space.", "Our own script averages the atoms' charges, and gives any maximum of the density on a bond between two like atoms of a non-metal or metalloid to those atoms.", "Electrons between the atoms, as in an electride, count as an atom's unless the density has a maximum there.", "The values leave out spin–orbit coupling.", "The remaining notes are on the crystal's structure and ground state.", "A partly filled 5f shell has several states in r²SCAN, and a calculation can end in one that is up to 0.1 eV per atom above the lowest, with another gap and another ranking of the magnetic orders. In our tests, r²SCAN's volumes for metals with moments on uranium ran from 4% too small to 7% too large.", "DFT can miss strong correlation in the 5f bands of uranium, so the real states at the Fermi level may be quite different.", "r²SCAN can give a metal moments that are too large, or that the real one lacks, and can choose the wrong order."], "caution": "The crystal's structure or ground state is in some doubt; see the notes after the results.", "values": {"mean_charges_e": {"U": 1.28, "Os": -1.23, "Ga": -0.01}, "charges_of_unlike_sites_e": {"Ga1": -0.44, "Ga2": 0.1}, "mean_basin_volumes_Å3": {"U": 20.5, "Os": 21.9, "Ga": 17.0}}, "structure": {"cell": {"a": 4.355, "c": 6.715}, "sites": [["U", "1a", 0, 0, 0], ["Os", "1b", 0, 0, 0.5], ["Ga", "1c", 0.5, 0.5, 0], ["Ga", "4i", 0, 0.5, 0.3036]], "relaxed_in": "r²SCAN", "starting_structure": "a calculated one from the Materials Project"}, "ground_state": {"method": "r²SCAN", "program": "our DFT code", "energy_above_hull_meV_per_atom": 0, "magnetic_order": "antiferromagnetic"}, "notes_on_the_results": {"notes": ["The remaining notes are on the crystal's structure and ground state.", "The ground state's moments on uranium are the spins alone, without the orbital moments that spin–orbit coupling brings. The real moments on uranium, and their order, may be quite different, and in many such metals they vanish."]}, "run_times": {"this_property": ["Our DFT code, r²SCAN single point with Bader charges (14 atoms, 320 k-points, spin-polarised): 50 s on 16 vCPUs (AMD EPYC)."]}}